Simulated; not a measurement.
{"formula": "Ta0.25Cr0.75", "space_group": "Im-3m", "property": "random alloy", "of": {"alloy": "Ta1-xCrx", "x": 0.75}, "method": {"name": "r²SCAN on a special quasirandom cell of 60 atoms, at 0 K and without the entropy of mixing", "program": "The DFT code, and icet 4.0 for the arrangement", "known_error": "In our tests on six alloys of two metals, the mixing energy missed the measured or fitted one by 17 meV per atom on average, and by 48 in Cu–Au; but only one of those (Fe–V) had Cr, Fe or Co, and in other tests the formation energies of several compounds of these metals were 100 to 200 meV per atom off."}, "notes": ["The cell's spins were started in the antiferromagnetic order that was found for Cr. No other start was tried, so a lower state may exist, and a real alloy's spins may be disordered. The mixing energy is taken from each end member's own lowest state, which for Ta has no moments.", "In our tests on metals, r²SCAN made strong magnets' moments 14% too large on average, and gave moments to many that have no magnetic order, which can also shift a mixing energy.", "Spin–orbit coupling is left out, though it is strong on Ta, and can change or remove the moments, and with them the order and any gap.", "The distances are means over each shared site's 8 nearest atoms.", "r²SCAN puts the magnetic metals Cr, Fe and Co too low in energy beside many of their compounds, so one that has been made can seem unstable, most of all where that element is among its competing phases. In our tests, the formation energies of CoSb, Co₂P, Zr₂Co, HfCo₂, FeGe, FeSi and Cr₃Si lay about 0.1 to 0.2 eV per atom above measured ones, but those of Pt's alloys with Cr or Fe (CrPt₃, FePt, FePt₃ and Fe₃Pt) lay about as far below."], "values": {"mixing_energy_meV_per_atom": 156.1, "interaction_parameter_eV_per_shared_site": 0.832, "formation_energy_eV_per_atom": 0.156, "net_spin_moment_μB_per_atom": null, "mean_sizes_of_spin_moments_in_atomic_spheres_μB": {"Cr": 2.34, "Ta": 0.34}, "density_g_per_cm3": 9.79, "volume_Å3_per_atom": 14.29, "volume_above_vegards_law_percent": 1.0, "mean_nearest_neighbour_distances_Å": {"Ta–Ta": 2.73, "Ta–Cr": 2.67, "Cr–Cr": 2.62}}, "structure": {"cell": {"a": 3.057}, "sites": [[{"Ta": 0.25, "Cr": 0.75}, "2a", 0, 0, 0]], "relaxed_in": "r²SCAN", "starting_structure": "one between the relaxed Ta and Cr, both begun in the structure of Ta, which is a measured one from the Crystallography Open Database"}, "ground_state": {"method": "r²SCAN", "program": "dft", "energy_above_hull_meV_per_atom": 158}, "notes_on_the_results": {"notes": ["The mixing energy takes the end members on the cell's own k-points, and would be 156.1 meV per atom with them on their usual meshes. In our tests on small cells of metals, the k-points left errors of up to 4 meV per atom in the mixing energy.", "The cell's net moment of 0.04 μB per atom doesn't count as a value, since it depends on how this one arrangement shares the atoms between the two directions of spin.", "The structure is the supercell's average, in Ta's symmetry, and the atoms lie up to 0.14 Å from its sites. A learned potential took the relaxation's first steps, and DFT finished it.", "The formation energy is relative to antiferromagnetic bcc Cr and bcc Ta.", "Another structure of this formula, one built by analogy with a form of TaW₃, in space group Fm-3m, lies 4 meV per atom above the crystal, which counts as a tie, and its volume is about 3% smaller."]}, "run_times": {"this_property": ["r²SCAN single point, 26 runs: from 1 s (1 atom, 15×15×15 k-mesh, light settings) to 33 s (4 atoms, 2,000 k-points, spin-polarised, light settings) on 4 vCPUs, summing to 3.4 min.", "r²SCAN single point (60 atoms, 120 k-points, spin-polarised): 22 min on 32 vCPUs (AMD EPYC).", "r²SCAN single point (2 atoms, 3,600 k-points, spin-polarised): 26 s on 16 vCPUs (AMD EPYC).", "r²SCAN relaxation, 6 runs: from 5 s (1 atom, 17×17×17 k-mesh, 4 steps) to 23 s (2 atoms, 8,788 k-points, spin-polarised, 5 steps) on 4 vCPUs, summing to 63 s.", "r²SCAN relaxation (60 atoms, 48 k-points, spin-polarised, 7 steps): 2.1 h on 16 vCPUs (Intel Xeon).", "r²SCAN single point with band energies, 4 runs: from 2 s (1 atom, 14×14×14 k-mesh, bands at 376 k-points) to 8 s (2 atoms, 8,788 k-points, bands at 819 k-points, spin-polarised) on 4 vCPUs, summing to 20 s.", "r²SCAN single point with density of states (1 atom, 20×20×20 k-mesh): 2 s on 4 vCPUs (Intel Xeon).", "r²SCAN+SOC single point with density of states (1 atom, 20×20×20 k-mesh): 8 s on 4 vCPUs (Intel Xeon).", "The learned potential PET-OMat, first guess at the structure, which DFT may not use (1 atom): 8 s on 4 vCPUs (AMD EPYC).", "The learned potential PET-OMat, relaxations of the shaken end members, with the choice of their supercell (60 atoms): 20 s on 4 vCPUs (AMD EPYC).", "icet and the learned potential PET-OMat, search for a special quasirandom structure, and its relaxation to start DFT from (60 atoms): 29 s on 4 vCPUs (AMD EPYC).", "Together these used 46 vCPU-hours.", "Of these, the runs added for a random alloy's supercell used 46 vCPU-hours.", "Its runs, timed or not, include those on its pure end members."]}}